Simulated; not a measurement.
{"formula": "KGaH4", "space_group": "Pnma", "property": "point defect", "of": {"defect": "H vacancy", "site": ["H", "8d", 0.0835, 0.0175, 0.8198]}, "method": {"name": "DD-RSH-CAM supercell at one k-point, with the atoms held where r²SCAN left them after a search in PBEsol, and corrected for its size", "program": "VASP 6.6.1, with our DFT code for the band gap and the permittivities, and pydefect 0.10.1 for the correction", "known_error": "Seven anion vacancies' levels were 0.2 eV from measured ones on average."}, "notes": ["The remaining notes are on the crystal's structure and ground state.", "The gap in r²SCAN is typically 20 to 30% too narrow, by our tests."], "caution": "Some of these results are doubtful; see the notes after them.", "values": {"host_band_gap_eV": 8.24, "stable_charges": [1, 0, -1], "further_charges_may_be_stable": true, "transition_levels": [{"charges": "+1/0", "above_valence_band_eV": 5.27, "below_conduction_band_eV": 2.97}, {"charges": "0/-1", "above_valence_band_eV": 5.65, "below_conduction_band_eV": 2.58}]}, "structure": {"cell": {"a": 8.944, "b": 5.511, "c": 7.213}, "sites": [["K", "4c", 0.1793, 0.25, 0.1651], ["Ga", "4c", 0.0668, 0.25, 0.6905], ["H", "4c", 0.1998, 0.25, 0.546], ["H", "4c", 0.4078, 0.25, 0.904], ["H", "8d", 0.0835, 0.0175, 0.8198]], "relaxed_in": "r²SCAN", "starting_structure": "a measured one, of the deuterated compound, from the Crystallography Open Database"}, "ground_state": {"method": "r²SCAN", "program": "our DFT code", "energy_above_hull_meV_per_atom": 0, "magnetic_order": "none"}, "notes_on_the_results": {"notes": ["Charges from +1 to −1 were calculated, in a supercell of 96 atoms whose images lie 11.5 Å apart. There, at one mean-value k-point, away from Γ, VASP relaxed seven defect structures with PBEsol, and then, with r²SCAN, the best at each charge that the defect held. A relaxation stops, often at its first step in the second functional, once it is predicted to gain under 4 meV more in the first or 8 meV in the second, and that gain is counted. One that runs out of steps may have up to 50 meV left. The size correction (after Kumagai and Oba) uses a static permittivity of 6.0 to 8.2 by axis. Of three sites it is on the one that is lowest at a charge of +1, by 0.04 and 0.06 eV in PBEsol. Its other charges were started only there, and on another site its levels may differ.", "VASP then ran DD-RSH-CAM on three of the defect's structures and on the perfect cell, with the atoms held. Those are the states that were stable in r²SCAN or might become so, and the hybrid hasn't tested any other charge. The valence-band top is the perfect cell's highest level, moved by r²SCAN's step from its k-point to the true top, and the gap of 8.2 eV is DD-RSH-CAM's by our DFT code. DD-RSH-CAM's share of exact exchange falls from 100% at short range to 37% at long range, which is the inverse of the crystal's electronic permittivity, and is half way between at 0.4 Å.", "As the Fermi level rises through the gap, the defect's charge seems to go from +1 to 0, then −1. (+1/0) lies 5.27 eV above the valence-band top and 2.97 eV below the conduction-band bottom. (0/−1) lies 5.65 eV above the valence-band top and 2.58 eV below the conduction-band bottom.", "Counting from the valence-band top, the study from r²SCAN's energies, in HSE06's gap of 6.2 eV, has (+1/0) at 3.87 eV; (0/−1) at 4.29 eV. That puts (+1/0) 2.37 eV and (0/−1) 1.95 eV below HSE06's conduction-band bottom.", "At a charge of +1, its nearest Ga (at first 1.59 Å away) moves about 0.9 Å outwards. At a charge of 0, with one unpaired electron and 70% of the atoms' spin on one Ga, its nearest Ga (at first 1.59 Å away) moves about 0.05 Å inwards. At a charge of −1, its nearest Ga (at first 1.59 Å away) moves about 0.25 Å inwards.", "The study in r²SCAN has these doubts, which the hybrid hasn't tested. A separate search, for the crystal's doping limits, found this defect lower, with a formation energy at the valence-band top of 5.29 eV at a charge of −1, though perhaps on another site. So a stable charge or a level may be missing or wrong here.", "The remaining notes are on the crystal's structure and ground state.", "An estimate puts this formula's other structure higher. It rests on a stored DFT result in ABINIT's r²SCAN, shifted by a fit to the scale of our DFT code's r²SCAN. Only the shift depends on a structure that a learned potential relaxed."]}, "run_times": {"this_property": ["Our DFT code, r²SCAN DFPT permittivity and Born charges with their ground state (24 atoms, 36 k-points, further k-points of its own for the field's response): 9 s on 16 vCPUs (AMD EPYC).", "Our DFT code, RPA@r²SCAN dielectric matrix at one q-point with its ground state (24 atoms, 2 k-points, 1,483 empty bands, 150 eV screening cutoff): 89 s on 16 vCPUs (Intel Xeon).", "Our DFT code, DD-RSH-CAM single point (24 atoms, 16 k-points): 41 s on 16 vCPUs (AMD EPYC).", "Our DFT code, DD-RSH-CAM's screened stand-in single point with band energies (24 atoms, 16 k-points, bands at 5 k-points): 90 s on 16 vCPUs (AMD EPYC).", "Our DFT code, r²SCAN single point (24 atoms, 36 k-points): 10 s on 4 vCPUs (AMD EPYC).", "Our DFT code, HSE06 single point with band energies (24 atoms, 16 k-points, bands at 5 k-points): 77 s on 16 vCPUs (AMD EPYC).", "Our DFT code, r²SCAN single point with band energies (24 atoms, 64 k-points, bands at 4 k-points): 13 s on 4 vCPUs (AMD EPYC).", "Our DFT code, r²SCAN DFPT Γ-point phonons, permittivity and Born charges with their ground state (24 atoms, 36 k-points, further k-points of its own for the field's response): 31 s on 16 vCPUs (AMD EPYC).", "pydefect, finite-size charge corrections, 8 runs: 2 to 4 s each on 4 vCPUs, summing to 19 s.", "Its runs, timed or not, include those on the perfect crystal, and the semilocal search for the defect's structures."]}}